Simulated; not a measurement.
{"formula": "MgCo2Al", "space_group": "P4/mmm", "property": "magnetocrystalline anisotropy and orbital moments", "method": {"name": "r²SCAN with spin–orbit coupling, in the projected form, by second variation, summed by tetrahedra", "program": "dft", "known_error": "On 20 ferromagnetic metals in our tests, given their measured structures and orders, it had the measured easy direction for 16 and the anisotropy constant within a factor of two for 10, but another order can reverse its sign. r²SCAN has no unique form for spins that can tilt. On 60 random magnets with small cells, in the DFT code but with smearing, older PAW data and coarser k-meshes, the spin–orbit part in its multicollinear form, which we trust less, differed from the projected form's by a median of 21%, and had the other sign for 6. In the projected form, second variation came within 10% of self-consistent runs for 56 of the 58 of those that had both."}, "notes": ["The anisotropy is for 0 K, and includes the dipolar energy. We haven't tested the orbital moments against measurements.", "The remaining notes are on the crystal's structure and ground state.", "r²SCAN puts the magnetic metals Cr, Fe and Co too low in energy beside many of their compounds, so one that has been made can seem unstable, most of all where that element is among its competing phases.", "r²SCAN can give a metal moments that are too large, or that the real one lacks, and can choose the wrong order."], "values": {"anisotropy_constant_MJ_per_m3": 2.2, "anisotropy_energy_meV_per_magnetic_atom": 0.36, "easy_axis": "c", "direction_is_clear_of_the_k_point_error": true, "orbital_moments_μB": {"spins along c": {"Co": 0.081}, "spins along a": {"Co": 0.052}}}, "structure": {"cell": {"a": 2.901, "c": 6.17}, "sites": [["Mg", "1a", 0, 0, 0], ["Co", "2h", 0.5, 0.5, 0.2737], ["Al", "1b", 0, 0, 0.5]], "relaxed_in": "r²SCAN", "starting_structure": "a guess, made by putting other elements into a known structure and scaling its cell"}, "ground_state": {"method": "r²SCAN", "program": "dft", "energy_above_hull_meV_per_atom": 168, "magnetic_order": "antiferromagnetic"}, "notes_on_the_results": {"notes": ["In the calculated order, spins are parallel out to 2.79 Å, and opposed in all of the Co–Co pairs at 2.90 Å and in none at 3.38 Å. The real crystal's pattern can be another.", "Spin–orbit coupling is added to the collinear state by second variation. In r²SCAN the spin moments within atomic spheres are Co ±1.29 μB.", "The easy axis is c. Spins at right angles to it, along a, cost 0.357 meV per magnetic atom more, so K = 2.20 MJ/m³, to within about 0.04 from the k-points and how they are summed.", "In meV per magnetic atom, the energy along a less that along c is made of +0.343 from spin–orbit coupling in second variation with smearing, +0.004 from removing the smearing and +0.010 from the dipolar fields between the atoms (without a sample's shape). Half the change in each element's spin–orbit energy is Mg +0.001, Co +0.332, Al +0.000. That splits what two elements cause together equally between them, and would add up to the first part if second order were exact.", "Orbital moments are means over a site's atoms, projected on orthogonalised (Löwdin) atomic orbitals, in second variation, and positive where parallel to the atom's spin.", "The dipolar part is summed over the spin density of the run without spin–orbit coupling. It leaves out each atom's field on itself, taking an atom to be all the points that lie nearest to it. With touching spheres as the atoms, it would be +0.007 meV per magnetic atom, in place of +0.010.", "In its projected form, r²SCAN sees the spin density only along the direction that is being tested, so a tilt of the spins away from that direction has no exchange field.", "The finest k-mesh has 3,456 points. The directions' energies are summed on it by tetrahedra, which have no smearing but converge more slowly with the k-mesh. The density, the spin and orbital moments and the elements' shares have a Gaussian smearing of 0.1 eV. The PAW data and the cutoff, of 561 eV, are the defaults of the DFT code."]}, "run_times": {"this_property": ["r²SCAN single point (8 atoms, 432 k-points, spin-polarised): 14 s on 4 vCPUs (Intel Xeon).", "NumPy and SciPy, dipolar sum over the spin density: 3 s on 4 vCPUs (Intel Xeon).", "r²SCAN single point with force-theorem magnetic anisotropy, continued from the converged state (8 atoms, 432 k-points, 3,456-point k-mesh for the non-self-consistent bands, spin-polarised): 2.0 min on 4 vCPUs (Intel Xeon).", "Together these used 9.1 vCPU-minutes."]}}